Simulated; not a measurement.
{"film": "amorphous In–Ga oxide (In:Ga = 3:1)", "defect": "an oxygen vacancy", "method": "Plane-wave PAW DFT in VASP 6.6.1, with the potentials In_d, Ga_d_GW, Zn, O and H, at 450 eV, in a periodic amorphous cell of about 72 metal atoms, made self-consistent at the one k-point (¼, ¼, ¼). Each run begins with a rough one in PBEsol, which in a charged cell gives a BRMIX warning, as it starts from neutral atoms. Every run is a single point at a structure that r²SCAN relaxed in our DFT code, in a cell that a learned potential had quenched. A defect's structure is a minimum from a search about one site. It needn't be the lowest there, nor its charge the stable one. The cell has one defect for about 100 O, and a uniform background cancels any charge. Its O are matched to the perfect film's by the least movement, which also names any vacant site, and a distance from the defect is from the nearest of that site and its H. r²SCAN and LAK are meta-GGAs, and HSE06 is a screened hybrid. A quadrupole coupling, as NMR sees it, is C_Q = eQV_zz/h, where V_zz is the largest principal value in size of the electric field gradient at the nucleus, with the atoms at rest and no spin. η is that tensor's asymmetry, from 0 to 1, and near 1 the sign of C_Q means little. Q is 2.85783 for ²H, −25.58 for ¹⁷O, 772 for ¹¹⁵In, 107 for ⁷¹Ga and 122 for ⁶⁷Zn, in mb (Pyykkö, Mol. Phys. 116, 1328, 2018), the last good to 8%. The cores are frozen, so their polarisation is left out. The atoms described are any H, any hydroxyl's O, the nearest metal to any H on metal and, where electrons are trapped, the nearby metal or pair of metals whose spheres gain most s electrons in r²SCAN. Beside an H, those must also match the metals that hold the electrons in our DFT code. If that leaves no O or no metal, the most changed one is added, which is that within 4 Å whose 1s level the defect moves most, up or down. In, Ga and Zn count as bonded to O within 2.65, 2.35 and 2.5 Å, and to H within 2.45, 2.2 and 2.25, and H to O within 1.3.", "film's_making": "The film is modelled by 8 cubic, periodic and stoichiometric cells of 180 atoms, with no surface and no hydrogen of their own. A learned potential cooled each from a melt, at 10 K/ps from 1,900 to 700 K, at no pressure. r²SCAN relaxed the cells to zero pressure, though a cube keeps a shear stress of about 1 GPa, and aged them: it put a vacancy (neutral, and +2) or a proton at each O, or a hydride beside each metal atom, relaxed, undid that and relaxed again, and kept any form that was over 0.04 eV lower with no O–O or metal–metal bond. A wider search can still find lower ones. A sputtered or ALD film isn't made so, and its structure may differ.", "known_errors": "Against PySCF's r²SCAN with all electrons in 11 small molecules, the gradients at In, Ga and Zn were on average 10 to 12% too small with the usual potentials, and 2 to 4% with semicore ones, which free the next s and p shells. With either they were about 4% too small at O, and 3% too large at H. In four cells of amorphous InGaZnO₄, semicore potentials raised In's by 10%, Ga's by 9% and Zn's by 4%. No value here is corrected for that. In five defects' cells with the usual potentials, a cutoff of 600 eV or four k-points moved an element's in r²SCAN by under 1% on average. No larger cell was tried, and no second code has repeated a film.", "lab_check": "Against seven measured couplings of Zn, Ga and O in crystalline oxides and hydroxides, r²SCAN's median miss was 20%, which misses our bar of 15%, LAK's 20% and HSE06's 18%. r²SCAN's were 20 to 26% too small at three Ga, 43% at the one Zn, and up to 17% too large at three O. With semicore potentials, which we tried afterwards, its median miss was 18%. We found none at In or H, or in a film.", "series": "Quadrupole couplings: oxygen vacancies in amorphous In–Ga oxide (In:Ga = 3:1)", "cell": {"name": "cell 1, site 148", "atoms_with_no_defect": "In54 Ga18 O108", "side_Å": 13.27, "film's_density_g/cm³": 6.51}, "charge": "+2", "metals_about_the_vacant_site_in_the_perfect_film": "InGa2", "atoms_within_4_Å_of_the_defect_or_described_below,_by_their_numbers_in_this_cell,_xyz_in_Å": "the vacant site: 0.00 0.00 0.00; O 97: 0.60 1.07 0.99; Ga 60: 1.96 -0.07 0.62; In 37: -1.33 0.83 1.66; O 147: 1.90 -1.82 0.04; Ga 63: -0.43 -0.19 -2.71; O 75: -2.64 -0.67 0.88; O 142: 0.30 1.49 -2.48; O 115: -1.26 -1.78 -2.03; O 126: 2.90 0.90 -0.63; O 74: 1.18 -1.10 -2.86; O 125: 0.48 -1.85 2.70; O 111: -2.31 0.62 -2.41; In 16: -3.04 -1.07 -1.12; Ga 58: 1.93 2.16 -1.85; O 149: -2.77 2.04 0.73; In 19: 0.54 -3.34 1.06; In 30: 0.86 3.25 1.23; O 77: 2.98 -0.63 2.15; O 172: -1.50 -3.52 0.47; O 104: -0.82 2.84 2.52; In 0: -2.76 2.41 -1.33; O 108: -1.76 0.12 3.51; In 26: 2.17 -2.63 -1.95", "about_this_form": ["The film doesn't go back once this defect is undone, so its changes include a lasting rearrangement."], "nuclei": [{"nucleus": "¹⁷O of atom 104", "is": "the most changed O within 4 Å", "neighbours_(and_how_many_O_each_metal_has)": "Ga at 1.89 Å (5 O), In at 2.16 Å (5 O), In at 2.22 Å (6 O), In at 2.25 Å (5 O)", "from_the_defect_Å": 3.89, "in_the_perfect_film": "Ga at 1.81 Å (5 O), In at 2.08 Å (5 O), In at 2.09 Å (6 O)", "moved_from_there_Å": 0.2, "in_the_perfect_film_in_r²SCAN": {"C_Q_MHz": 5.65, "η": 0.3}, "C_Q_MHz": {"r²SCAN": -2.24, "LAK": -2.13, "HSE06": -2.3}, "η": {"r²SCAN": 0.56, "LAK": 0.61, "HSE06": 0.55}}, {"nucleus": "⁷¹Ga of atom 60", "is": "the most changed metal within 4 Å", "neighbours": "O at 1.81, 1.84, 1.85 and 1.92 Å; nearest metal In at 3.09 Å", "from_the_defect_Å": 2.06, "in_the_perfect_film": "O at 1.87, 1.91, 1.93, 1.93 and 2.12 Å; nearest metal In at 2.97 Å", "moved_from_there_Å": 0.18, "in_the_perfect_film_in_r²SCAN": {"C_Q_MHz": -14.2, "η": 0.58}, "C_Q_MHz": {"r²SCAN": 19.0, "LAK": 18.9, "HSE06": 19.8}, "η": {"r²SCAN": 0.86, "LAK": 0.86, "HSE06": 0.85}}], "other_atoms_within_4_Å": {"columns": "the atom (and its neighbours), its distance from the defect in Å, C_Q in MHz in the perfect film in r²SCAN, the same here in r²SCAN, LAK and HSE06, and η here in r²SCAN", "rows": ["O 97 (In2Ga) 1.57 -3.94 5.39 4.89 5.66 0.42", "In 37 (5 O) 2.29 -157 186 183 195 0.45", "O 147 (In3Ga) 2.64 2.58 2.85 2.71 2.93 0.70", "Ga 63 (5 O) 2.75 -17.8 31.4 31.5 32.3 0.41", "O 75 (In2Ga) 2.86 5.53 6.22 5.85 6.44 0.25", "O 142 (InGa2) 2.91 4.56 -4.74 -4.45 -4.95 0.93", "O 115 (InGa2) 2.98 3.99 3.44 3.26 3.55 0.70", "O 126 (Ga3) 3.10 3.72 3.10 2.84 3.29 0.83", "O 74 (In2Ga) 3.28 5.86 5.78 5.39 6.05 0.34", "O 125 (In2Ga) 3.31 4.88 4.97 4.68 5.16 0.36", "O 111 (In3Ga) 3.40 2.06 -2.95 -2.81 -3.08 0.84", "In 16 (5 O) 3.41 -231 -144 -142 -151 0.69", "Ga 58 (5 O) 3.44 16.4 14.8 14.8 15.3 0.72", "O 149 (In4) 3.52 3.27 3.74 3.58 3.83 0.75", "In 19 (6 O) 3.55 203 198 193 208 0.14", "In 30 (5 O) 3.58 -202 -326 -322 -346 0.68", "O 77 (In2Ga2) 3.73 2.35 2.13 -2.01 2.23 0.95", "O 172 (In2Ga) 3.85 4.51 5.17 4.83 5.38 0.49", "In 0 (5 O) 3.90 180 -164 -163 -174 0.90", "O 108 (In3) 3.92 6.05 5.69 5.30 5.92 0.37", "In 26 (6 O) 3.93 -243 -266 -264 -280 0.26"]}, "run_times": ["r²SCAN ground state, with core levels and field gradients, in VASP, 2 runs (179 to 180 atoms): 547 to 640 s each on 16 vCPUs (Intel Xeon).", "LAK ground state, with core levels and field gradients, in VASP (179 atoms): 1,654 s on 16 vCPUs (Intel Xeon).", "HSE06 ground state, with core levels and field gradients, in VASP (179 atoms): 2,466 s on 16 vCPUs (AMD EPYC)."]}